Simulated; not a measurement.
{"layers_of": "Mo", "formula": "Mo", "series": "Only the coverage changes.", "face": "Mo₃Si(110)", "about": "Part of a network of reactions for the thermal atomic layer deposition of Mo3Si on itself. The slab was cut from the crystal at rev-vdW-DF2's lattice (a = 4.891 Å), and is 6.7 Å thick, with its lowest 44% of atoms held and Si outermost. In rev-vdW-DF2 it had the lowest surface energy of 15 endings of 5 low-index faces that aren't polar, each in its smallest cell, at chemical potentials midway between those of the film's equilibria with its two neighbouring solids. In rev-vdW-DF2's tests of this slab with Cl, CO and an adatom, a finer k-mesh than the energies' moved an energy of adsorption by up to 0.008 eV (0.5%), a wider cell (where the site was the same) by 0.005 eV (0.3%), and more held layers by 0.05 eV (3.1%), where the percentages are of those energies' mean size.", "method": "Plane-wave PAW DFT in our DFT code. rev-vdW-DF2 made the structures and vibrations, from starts that learned potentials proposed, and r²SCAN+rVV10, optB88-vdW and RPBE are single points on those structures. optB88-vdW is close kin to rev-vdW-DF2, so their agreement shows little. RPBE has no dispersion, so it binds large fragments too weakly, to the slab and to each other. A star marks what is adsorbed. Energies are electronic, with no zero-point energy unless they say so. PET-MAD ran with D3 dispersion. The slab is Mo48Si24, with its lowest 32 atoms held, in a cell of 1.35 nm² by 22.5 Å, with a dipole correction. Its k-mesh is 2×2 shifted for structures and 3×3 shifted for energies, which are extrapolated from a Gaussian smearing of 0.2 eV. Each energy had a search for lower electronic states. rev-vdW-DF2's also tested for a magnet, and the other methods have spin only where it found one. Each layer is the lowest that was found with every copy whole and touching the slab, and with no atom of the slab over about 1.8 Å from its site. It has to repeat with the cell, so an order that doesn't fit is missed. Copies may not come within bonding distance, of about 1.25 single bonds, except by metal, Si or B atoms, or as bare P. Nothing here tests a layer against breaking up, or against a compound of the film.", "known_errors": ["Against 9 binding energies of H, O and small molecules on Ru, Rh and Ir, derived from measurements, the mean absolute error was 0.33 eV (29% of the mean size) in rev-vdW-DF2, 0.49 (43%) in r²SCAN+rVV10, 0.33 (29%) in optB88-vdW and 0.29 (25%) in RPBE. In rev-vdW-DF2, all of them were too strong. RPBE's error is mostly that of NH₃ and two alkanes, which it binds too weakly or not at all. In rev-vdW-DF2, 7 differences between them of over 0.2 eV (0.61 on average) were 25% off, and 100% had the right sign. So rev-vdW-DF2 missed our pass mark (0.2 eV and 25%, with differences under 50% off and 85% right in sign). Trends between faces are barely tested. No measured case had a halogen, a precursor or a large ligand, or was on Mo or a compound.", "Against the 7 densest layers seen in vacuum on Ru and Rh, the mean absolute error was 0.10 of a layer (17% of the mean size) in rev-vdW-DF2, 0.14 (23%) in r²SCAN+rVV10, 0.10 (17%) in optB88-vdW and 0.08 (14%) in RPBE. Ours end where one more molecule binds by under 30 kT, partly at assumed temperatures, and Cl's and Br's were 56% and 31% too dense in rev-vdW-DF2, though slow sticking may limit the measured ones. Against 2 measured falls of binding with coverage on Ru, the mean absolute error was 0.18 eV (41% of the mean size) in rev-vdW-DF2, 0.15 (34%) in r²SCAN+rVV10, 0.18 (40%) in optB88-vdW and 0.07 (16%) in RPBE. So rev-vdW-DF2 met our pass mark (20% in the layers, and 0.2 eV and 50% in the falls). No measured case was of a large ligand, or on Mo or a compound.", "For 42 random fragments and faces, a search twice as long from another seed differed by 0.010 eV a copy on average over 216 counts (4% of their mean change with coverage), and 0.24 at worst, where no atom of the slab had moved by over 0.8 Å. Where one had, it was 0.037 eV a copy on average over 69 counts (11% of their mean change with coverage), and 0.23 at worst.", "In 54 random cases with no spin in the narrower cells, VASP's r²SCAN+rVV10 gave the changes in a copy's mean energy with coverage within 0.011 eV of this program's on average (2.4% of their mean size), and 0.05 eV at worst."], "search": "At each count the learned potential PET-MAD began 64 to 96 relaxations, of ordered and random arrangements and of changes to the lowest. Another learned potential also ranked the lowest, with short anneals. DFT relaxed up to 4 of each count, and a lower one may exist.", "reaction": "Mo(solid) → Mo*", "how_to_read": "A further copy's energy is the mean for those added since the row before. Structures have z from the clean slab's highest atom. Only the last listed copy vibrates, with everything else still, and it needn't be a typical one.", "clean_face_in_rev-vdW-DF2": {"sides_Å": [[11.98, 0.0], [-3.99, 11.3]], "repeats_of_its_smallest_cell": 4, "work_function_eV": 4.7, "highest_atoms_Å": "Mo 9.42 0.62 -2.37; Mo 5.43 3.44 -2.37; Mo -2.56 9.09 -2.37; Mo 1.44 6.27 -2.37; Mo 6.55 0.79 -2.37; Mo 2.56 3.61 -2.37; Mo 6.55 9.26 -2.37; Mo -1.44 6.44 -2.37; Mo 3.99 7.77 -1.53; Mo 0.00 10.59 -1.53; Mo 7.99 4.94 -1.53; Mo 0.00 2.12 -1.53; Mo 2.00 9.18 -1.52; Mo 2.00 0.71 -1.53; Mo 5.99 6.35 -1.53; Mo 9.98 3.53 -1.53; Mo 4.45 10.52 -0.58; Mo 4.45 2.05 -0.58; Mo 8.44 7.70 -0.58; Mo 0.45 4.88 -0.58; Mo 7.53 2.18 -0.58; Mo 3.54 5.01 -0.58; Mo 7.53 10.66 -0.58; Mo -0.45 7.83 -0.58; Si 6.04 0.06 0.00; Si 2.04 2.89 0.00; Si 6.04 8.54 0.00; Si -1.95 5.71 0.00; Si 1.95 7.00 0.00; Si -2.04 9.82 0.00; Si 5.94 4.17 0.00; Si 9.94 1.35 0.00"}, "layers": [{"copies": 1, "per_nm²": 0.7, "each_further_copy_eV": {"rev-vdW-DF2": 1.19, "r²SCAN+rVV10": 1.27, "optB88-vdW": 1.19, "RPBE": 1.09, "range": "0.18 eV, 15% of their mean size (0.08 eV without RPBE)", "signs": "agree"}, "in_rev-vdW-DF2": {"copies_by_their_bonds": {"Mo to 3 Mo and 3 Si": 1}, "bonds_to_the_slab_Å": {"Mo–Mo": "2.37 to 2.75", "Mo–Si": "2.54 to 2.72"}, "mean_bader_charge_e": 0.17, "work_function_eV": 4.5, "largest_move_of_a_slab_atom_Å": 0.16, "the_last_copy's_wavenumbers_cm-1": "86 155 201", "structure_Å": "Mo -0.64 3.33 0.80"}}, {"copies": 4, "per_nm²": 3.0, "each_further_copy_eV": {"rev-vdW-DF2": 0.68, "r²SCAN+rVV10": 0.73, "optB88-vdW": 0.71, "RPBE": 0.62, "range": "0.11 eV, 16% of their mean size (0.05 eV without RPBE)", "signs": "agree"}, "mean_of_all_copies_eV": {"rev-vdW-DF2": 0.81, "r²SCAN+rVV10": 0.86, "optB88-vdW": 0.83, "RPBE": 0.74}, "in_rev-vdW-DF2": {"copies_by_their_bonds": {"Mo to 3 Mo and 3 Si": 4}, "bonds_to_the_slab_Å": {"Mo–Mo": "2.38 to 2.86", "Mo–Si": "2.52 to 2.82"}, "to_the_nearest_other_copy_Å": "2.70 to 2.75", "contacts_of_bonding_length_between_copies": {"Mo–Mo": 3}, "mean_bader_charge_e": 0.1, "work_function_eV": 4.29, "largest_move_of_a_slab_atom_Å": 0.23, "the_last_copy's_wavenumbers_cm-1": "95 147 182", "structure_Å": "Mo -0.62 3.32 0.92; Mo 0.61 0.91 0.92; Mo 3.33 0.53 0.86; Mo 8.65 3.71 0.86"}}, {"copies": 8, "per_nm²": 5.9, "each_further_copy_eV": {"rev-vdW-DF2": 0.51, "r²SCAN+rVV10": 0.54, "optB88-vdW": 0.55, "RPBE": 0.48, "range": "0.07 eV, 13% of their mean size (0.04 eV without RPBE)", "signs": "agree"}, "mean_of_all_copies_eV": {"rev-vdW-DF2": 0.66, "r²SCAN+rVV10": 0.7, "optB88-vdW": 0.69, "RPBE": 0.61}, "in_rev-vdW-DF2": {"copies_by_their_bonds": {"Mo to 3 Mo and 3 Si": 8}, "bonds_to_the_slab_Å": {"Mo–Mo": "2.42 to 2.83", "Mo–Si": "2.52 to 2.80"}, "to_the_nearest_other_copy_Å": "2.74 to 2.75", "contacts_of_bonding_length_between_copies": {"Mo–Mo": 8}, "mean_bader_charge_e": 0.07, "work_function_eV": 4.19, "largest_move_of_a_slab_atom_Å": 0.23, "the_last_copy's_wavenumbers_cm-1": "113 150 169", "structure_Å": "Mo 3.36 0.51 0.92; Mo -0.64 3.34 0.92; Mo 4.63 6.55 0.92; Mo 0.64 0.90 0.92; Mo 8.63 3.72 0.92; Mo 3.36 8.98 0.92; Mo 0.64 9.37 0.92; Mo 7.35 6.16 0.92"}}, {"copies": 12, "per_nm²": 8.9, "each_further_copy_eV": {"rev-vdW-DF2": 0.64, "r²SCAN+rVV10": 0.65, "optB88-vdW": 0.65, "RPBE": 0.57, "range": "0.08 eV, 13% of their mean size (0.01 eV without RPBE)", "signs": "agree"}, "mean_of_all_copies_eV": {"rev-vdW-DF2": 0.65, "r²SCAN+rVV10": 0.68, "optB88-vdW": 0.68, "RPBE": 0.6}, "in_rev-vdW-DF2": {"copies_by_their_bonds": {"Mo to 3 Mo and 3 Si": 8, "Mo to 2 Mo and 2 Si": 4}, "bonds_to_the_slab_Å": {"Mo–Mo": "2.43 to 2.95", "Mo–Si": "2.47 to 2.79"}, "to_the_nearest_other_copy_Å": "2.32 to 2.84", "contacts_of_bonding_length_between_copies": {"Mo–Mo": 19}, "mean_bader_charge_e": 0.05, "work_function_eV": 4.3, "largest_move_of_a_slab_atom_Å": 0.28, "the_last_copy_is_bonded": "Mo to 2 Mo and 2 Si", "the_last_copy's_wavenumbers_cm-1": "105 155 179", "structure_Å": "Mo 0.63 0.89 0.93; Mo 4.52 6.48 1.01; Mo 3.43 0.62 1.03; Mo 3.37 9.05 0.98; Mo 0.62 9.36 0.94; Mo 8.59 3.60 1.01; Mo -0.58 3.37 0.98; Mo 3.94 3.64 1.73; Mo 7.35 6.16 0.95; Mo 6.12 2.11 1.73; Mo 8.00 0.77 1.70; Mo 2.05 4.98 1.70"}}, {"copies": 14, "per_nm²": 10.3, "each_further_copy_eV": {"rev-vdW-DF2": 0.45, "r²SCAN+rVV10": 0.49, "optB88-vdW": 0.42, "RPBE": 0.38, "range": "0.11 eV, 25% of their mean size (0.07 eV without RPBE)", "signs": "agree"}, "mean_of_all_copies_eV": {"rev-vdW-DF2": 0.62, "r²SCAN+rVV10": 0.66, "optB88-vdW": 0.64, "RPBE": 0.57}, "in_rev-vdW-DF2": {"copies_by_their_bonds": {"Mo to 3 Mo and 3 Si": 8, "Mo to 2 Mo and 2 Si": 4, "Mo to 1 Si": 2}, "bonds_to_the_slab_Å": {"Mo–Mo": "2.43 to 3.04", "Mo–Si": "2.49 to 2.90"}, "to_the_nearest_other_copy_Å": "2.35 to 2.76", "contacts_of_bonding_length_between_copies": {"Mo–Mo": 29}, "mean_bader_charge_e": 0.06, "work_function_eV": 4.13, "largest_move_of_a_slab_atom_Å": 0.29, "the_last_copy_is_bonded": "Mo to 2 Mo and 2 Si", "the_last_copy's_wavenumbers_cm-1": "158 163 196", "structure_Å": "Mo 2.05 4.99 1.71; Mo 3.43 0.60 1.08; Mo -0.56 3.38 1.01; Mo 6.05 2.11 1.72; Mo 6.46 4.57 2.55; Mo 4.52 6.47 1.11; Mo 0.60 9.41 1.01; Mo 8.59 3.62 1.08; Mo 7.99 0.56 1.76; Mo 3.43 8.99 1.09; Mo 7.33 6.15 1.04; Mo 2.03 10.66 2.57; Mo 0.62 0.89 0.95; Mo 3.95 3.63 1.74"}}, {"copies": 16, "per_nm²": 11.8, "each_further_copy_eV": {"rev-vdW-DF2": 0.3, "r²SCAN+rVV10": 0.29, "optB88-vdW": 0.33, "RPBE": 0.28, "range": "0.05 eV, 17% of their mean size (0.04 eV without RPBE)", "signs": "agree"}, "mean_of_all_copies_eV": {"rev-vdW-DF2": 0.58, "r²SCAN+rVV10": 0.61, "optB88-vdW": 0.6, "RPBE": 0.53}, "in_rev-vdW-DF2": {"copies_by_their_bonds": {"Mo to 3 Mo and 3 Si": 8, "Mo to 2 Mo and 2 Si": 6, "Mo to 1 Si": 2}, "bonds_to_the_slab_Å": {"Mo–Mo": "2.44 to 3.04", "Mo–Si": "2.48 to 2.87"}, "to_the_nearest_other_copy_Å": "2.37 to 2.84", "contacts_of_bonding_length_between_copies": {"Mo–Mo": 36}, "mean_bader_charge_e": 0.05, "work_function_eV": 4.4, "largest_move_of_a_slab_atom_Å": 0.31, "the_last_copy_is_bonded": "Mo to 2 Mo and 2 Si", "the_last_copy's_wavenumbers_cm-1": "121 148 172", "structure_Å": "Mo 3.40 9.01 1.08; Mo -0.60 3.45 1.04; Mo 4.58 6.42 1.10; Mo 8.52 3.62 1.05; Mo 7.43 6.19 1.00; Mo 6.07 2.03 1.74; Mo -2.00 7.83 1.70; Mo 3.45 0.63 1.12; Mo 0.52 9.31 1.12; Mo 4.01 3.54 1.78; Mo -0.06 6.47 1.74; Mo 2.07 4.97 1.78; Mo 2.21 7.62 2.59; Mo 1.85 10.62 2.60; Mo 0.65 0.89 0.96; Mo 7.98 0.57 1.74"}}, {"copies": 18, "per_nm²": 13.3, "each_further_copy_eV": {"rev-vdW-DF2": 0.26, "r²SCAN+rVV10": 0.3, "optB88-vdW": 0.28, "RPBE": 0.33, "range": "0.07 eV, 24% of their mean size (0.04 eV without RPBE)", "signs": "agree"}, "mean_of_all_copies_eV": {"rev-vdW-DF2": 0.55, "r²SCAN+rVV10": 0.57, "optB88-vdW": 0.57, "RPBE": 0.51}, "in_rev-vdW-DF2": {"copies_by_their_bonds": {"Mo to 2 Mo and 2 Si": 8, "Mo to 3 Mo and 3 Si": 8, "Mo to 1 Si": 2}, "bonds_to_the_slab_Å": {"Mo–Mo": "2.42 to 3.18", "Mo–Si": "2.55 to 2.85"}, "to_the_nearest_other_copy_Å": "2.33 to 2.90", "contacts_of_bonding_length_between_copies": {"Mo–Mo": 42}, "mean_bader_charge_e": 0.04, "work_function_eV": 4.52, "largest_move_of_a_slab_atom_Å": 0.35, "the_last_copy_is_bonded": "Mo to 3 Mo and 3 Si", "the_last_copy's_wavenumbers_cm-1": "132 155 170", "structure_Å": "Mo 7.96 9.10 1.76; Mo -2.00 7.78 1.75; Mo 5.61 7.90 2.58; Mo 4.01 3.54 1.75; Mo 5.92 2.06 1.76; Mo 5.94 10.56 1.75; Mo 0.03 6.39 1.73; Mo 3.47 9.15 1.29; Mo -0.54 3.48 1.02; Mo 2.02 4.98 1.73; Mo 7.98 0.65 1.75; Mo 3.41 0.63 1.11; Mo 1.58 10.75 2.58; Mo 0.55 9.27 1.11; Mo 0.58 0.80 1.05; Mo 8.54 3.63 1.05; Mo 4.56 6.43 1.11; Mo 7.45 6.25 1.11"}}, {"copies": 20, "per_nm²": 14.8, "each_further_copy_eV": {"rev-vdW-DF2": -0.17, "r²SCAN+rVV10": -0.21, "optB88-vdW": -0.16, "RPBE": -0.21, "range": "0.05 eV, 27% of their mean size (0.05 eV without RPBE)", "signs": "agree"}, "mean_of_all_copies_eV": {"rev-vdW-DF2": 0.47, "r²SCAN+rVV10": 0.5, "optB88-vdW": 0.49, "RPBE": 0.44}, "in_rev-vdW-DF2": {"copies_by_their_bonds": {"Mo to 3 Mo and 3 Si": 8, "Mo to 2 Mo and 2 Si": 8, "Mo to 1 Si": 4}, "bonds_to_the_slab_Å": {"Mo–Mo": "2.44 to 3.19", "Mo–Si": "2.55 to 2.85"}, "to_the_nearest_other_copy_Å": "2.37 to 2.90", "contacts_of_bonding_length_between_copies": {"Mo–Mo": 54}, "mean_bader_charge_e": 0.05, "work_function_eV": 4.41, "largest_move_of_a_slab_atom_Å": 0.35, "the_last_copy_is_bonded": "Mo to 1 Si", "the_last_copy's_wavenumbers_cm-1": "84 140 205", "structure_Å": "Mo 3.47 9.14 1.30; Mo 0.02 6.37 1.74; Mo 0.58 9.26 1.15; Mo 2.00 4.97 1.74; Mo 4.54 6.46 1.15; Mo 1.51 10.87 2.63; Mo 5.75 7.87 2.64; Mo -1.93 7.81 1.76; Mo -1.56 10.32 2.61; Mo 4.01 3.61 1.76; Mo 7.98 0.66 1.77; Mo 5.95 10.56 1.77; Mo 3.40 0.61 1.13; Mo -0.54 3.47 1.06; Mo 7.43 6.23 1.13; Mo 7.96 9.14 1.77; Mo 5.96 2.08 1.77; Mo 0.55 0.79 1.13; Mo 8.55 3.61 1.13; Mo 6.26 4.80 2.61"}}, {"copies": 24, "per_nm²": 17.7, "each_further_copy_eV": {"rev-vdW-DF2": -0.06, "r²SCAN+rVV10": -0.07, "optB88-vdW": -0.04, "RPBE": -0.07, "range": "0.03 eV, of values near zero (0.03 eV without RPBE)", "signs": "agree"}, "mean_of_all_copies_eV": {"rev-vdW-DF2": 0.39, "r²SCAN+rVV10": 0.4, "optB88-vdW": 0.4, "RPBE": 0.35}, "in_rev-vdW-DF2": {"copies_by_their_bonds": {"Mo to 3 Mo and 3 Si": 8, "Mo to 2 Mo and 2 Si": 8, "Mo to 1 Si": 8}, "bonds_to_the_slab_Å": {"Mo–Mo": "2.54 to 3.10", "Mo–Si": "2.58 to 2.82"}, "to_the_nearest_other_copy_Å": "2.39 to 2.45", "contacts_of_bonding_length_between_copies": {"Mo–Mo": 80}, "mean_bader_charge_e": 0.04, "work_function_eV": 4.19, "largest_move_of_a_slab_atom_Å": 0.19, "the_last_copy_is_bonded": "Mo to 1 Si", "the_last_copy's_wavenumbers_cm-1": "77 124 195", "structure_Å": "Mo 4.53 6.40 1.23; Mo 2.00 4.94 1.79; Mo 0.00 6.36 1.79; Mo 0.53 9.22 1.23; Mo 5.62 7.95 2.67; Mo 1.63 10.77 2.67; Mo 4.00 3.53 1.79; Mo -2.00 7.76 1.79; Mo 5.99 10.59 1.79; Mo -1.63 10.40 2.67; Mo 7.99 0.71 1.79; Mo 6.36 4.76 2.67; Mo 1.63 2.30 2.67; Mo -0.53 3.48 1.23; Mo 7.45 6.31 1.23; Mo 9.62 5.13 2.67; Mo 3.46 0.66 1.23; Mo 5.99 2.11 1.79; Mo 7.99 9.18 1.79; Mo 8.52 3.58 1.23; Mo 0.53 0.75 1.23; Mo 10.35 1.93 2.67; Mo 3.46 9.13 1.23; Mo 2.37 7.58 2.67"}}, {"copies": 25, "per_nm²": 18.5, "each_further_copy_eV": {"rev-vdW-DF2": 2.28, "r²SCAN+rVV10": 2.59, "optB88-vdW": 2.09, "RPBE": 2.27, "range": "0.50 eV, 22% of their mean size (0.50 eV without RPBE)", "signs": "agree"}, "mean_of_all_copies_eV": {"rev-vdW-DF2": 0.46, "r²SCAN+rVV10": 0.49, "optB88-vdW": 0.47, "RPBE": 0.43}, "in_rev-vdW-DF2": {"copies_by_their_bonds": {"Mo to 1 Si": 8, "Mo to 3 Mo and 3 Si": 8, "Mo to 2 Mo and 2 Si": 7, "no bond to the slab": 2}, "bonds_to_the_slab_Å": {"Mo–Mo": "2.49 to 3.26", "Mo–Si": "2.55 to 2.95"}, "to_the_nearest_other_copy_Å": "2.40 to 2.55", "contacts_of_bonding_length_between_copies": {"Mo–Mo": 83}, "mean_bader_charge_e": 0.05, "work_function_eV": 4.38, "largest_move_of_a_slab_atom_Å": 0.21, "the_last_copy_is_bonded": "Mo to 2 Mo and 2 Si", "the_last_copy's_wavenumbers_cm-1": "147 174 193", "structure_Å": "Mo -0.09 6.34 1.81; Mo 2.45 7.50 2.66; Mo 1.54 2.38 2.66; Mo -0.58 3.41 1.43; Mo 4.57 6.47 1.43; Mo 0.70 0.79 1.07; Mo 3.30 9.09 1.07; Mo 3.54 0.68 1.28; Mo 0.45 9.20 1.28; Mo 9.48 5.22 2.76; Mo 6.50 4.67 2.76; Mo 6.09 2.10 1.84; Mo -2.09 7.79 1.84; Mo 9.66 2.71 3.17; Mo 6.31 7.17 3.16; Mo 10.67 0.51 2.49; Mo 8.50 3.60 1.09; Mo 7.47 6.28 1.09; Mo 5.30 9.38 2.50; Mo -1.67 10.42 2.64; Mo 1.67 10.76 2.64; Mo 8.14 0.62 1.74; Mo 7.83 9.27 1.74; Mo 2.00 4.94 1.81; Mo 4.08 3.55 1.81"}}], "denser_layers": "With 26 copies PET-MAD's relaxations left no such layer: a copy rose out of contact with the slab (32 starts). DFT didn't try that count. So the last row is where the search ended, and a real layer may saturate before or after it.", "unevenness": "In rev-vdW-DF2 these counts lie above patches of a thinner and a denser layer: 4 (1.69 eV a cell), 8 (2.20 eV a cell), 12 (3.20 eV a cell), 14 (3.32 eV a cell), 16 (3.14 eV a cell), 18 (2.89 eV a cell), 20 (1.77 eV a cell). Either the copies gather into islands, or the cell or the search missed a lower arrangement.", "lower_structures": ["In rev-vdW-DF2, with 25 in the cell, a start in which a copy rose out of contact with the slab ended 0.12 eV a cell lower, so that layer is at best metastable."], "whether_the_methods_agree_on_further_copies": {"margin_eV": 0.05, "on_each_member's_sign": {"agree": 9, "disagree": 0, "too_close_to_tell": 1}, "on_each_pair's_order": {"agree": 42, "disagree": 0, "too_close_to_tell": 3}}, "run_times": ["a search for a fragment's layers with the learned potential PET-MAD (100 atoms): 3,486 s on 16 vCPUs (AMD EPYC).", "anneals by molecular dynamics, and relaxations with a learned potential, and not DFT, 10 runs (73 to 97 atoms): 91 to 154 s each on one shared H100.", "relaxations with a learned potential, and not DFT, 10 runs (73 to 97 atoms): 1 to 4 s each on one shared H100.", "rev-vdW-DF2 relaxation of a slab in our DFT code, 35 runs (72 to 97 atoms): 31 to 362 s each on 16 vCPUs (AMD EPYC).", "rev-vdW-DF2 single point on a slab in our DFT code, with a search for lower electronic states, 12 runs (72 to 97 atoms): 19 to 643 s each on 16 vCPUs (AMD EPYC).", "r²SCAN+rVV10 single point on a slab in our DFT code, with a search for lower electronic states, 11 runs (72 to 97 atoms): 95 to 394 s each on 16 vCPUs (AMD EPYC).", "optB88-vdW single point on a slab in our DFT code, with a search for lower electronic states, 11 runs (72 to 97 atoms): 30 to 106 s each on 16 vCPUs (AMD EPYC).", "RPBE single point on a slab in our DFT code, with a search for lower electronic states, 11 runs (72 to 97 atoms): 39 to 87 s each on 16 vCPUs (AMD EPYC, Intel Xeon).", "rev-vdW-DF2 force constants of an adsorbate by finite differences in our DFT code, 10 runs (73 to 97 atoms): 107 to 192 s each on 16 vCPUs (AMD EPYC)."]}